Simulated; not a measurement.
{"formula": "Ni8ZnSi2", "space_group": "Immm", "property": "relaxed structure and formation energy", "method": {"name": "r²SCAN", "program": "dft", "known_error": "On alloys and other crystals with few anions or none in our tests, it missed measured formation enthalpies by 0.05 eV per atom and volumes by 1.5% on average. Its competing phases and elements may have used any of our builds. Put on one zero, their energies agreed within 0.13 meV per atom in nine of ten, but about one magnetic run in fifty ended in another state."}, "notes": ["A learned potential took the relaxation's first steps, and DFT finished it. No distortion of lower symmetry was looked for, except any that an order of spins or orbitals brings, so the crystal may be unstable against one.", "The hull is built from a list of measured and predicted phases of these elements, in the same method. Most of those were relaxed by a learned potential and then loosely by DFT, which in a few left the potential's cell as it was.", "In our tests the cohesive energies of 22 transition metals missed by 0.4 eV per atom on average, and a compound carries its elements' errors in proportion.", "The states at the Fermi level are averaged over about 0.1 eV.", "A label such as Ni1 counts that element's sites, in the structure's order.", "The formation energy is relative to ferromagnetic fcc Ni, hcp Zn and diamond Si.", "Our list of phases has no other structure of this formula, so none was compared."], "values": {"formation_energy_eV_per_atom": -0.315, "energy_above_hull_meV_per_atom": 48, "cohesive_energy_eV_per_atom": 4.68, "band_gap_eV": 0.0, "states_at_fermi_level_per_eV_per_atom": 0.55, "unenhanced_sommerfeld_coefficient_mJ_per_K2_per_mol_of_atoms": 1.29, "density_g_per_cm3": 8.13, "volume_Å3_per_atom": 10.98, "magnetic_order": "none", "dimensions_of_bonding": 3, "is_polar": false, "nearest_neighbours_Å": {"Ni–Si": 2.31, "Ni–Ni": 2.42, "Ni–Zn": 2.43}, "neighbours": {"Ni1": "2 Si at 2.36 Å, 7 Ni (1 at 2.45, 2 at 2.47 and 4 at 2.51 Å) and 2 Zn at 2.63 Å", "Ni2": "8 Ni (2 at 2.42, 2 at 2.47 and 4 at 2.53 Å), 2 Zn at 2.43 Å and 2 Si at 2.49 Å [cuboctahedron]", "Ni3": "3 Si (2 at 2.31 and 1 at 2.34 Å), 8 Ni at 2.42 to 2.74 Å and 1 Zn at 2.44 Å", "Zn": "12 Ni (4 at 2.43, 4 at 2.44 and 4 at 2.63 Å) [cuboctahedron]", "Si": "10 Ni at 2.31 to 2.49 Å"}, "shortest_distances_of_other_pairs_Å": {"Zn–Si": 3.28, "Zn–Zn": 3.66, "Si–Si": 3.66}, "lowest_mixture_of_other_formulas": [{"formula": "Ni3Si", "space_group": "Pm-3m", "share_of_atoms": 0.727, "formation_energy_eV_per_atom": -0.437, "structure_is_from": "the Materials Project"}, {"formula": "NiZn", "space_group": "P4/mmm", "share_of_atoms": 0.182, "formation_energy_eV_per_atom": -0.254, "structure_is_from": "the Materials Project"}, {"formula": "Ni", "share_of_atoms": 0.091}], "energy_above_that_mixture_meV_per_atom": 48}, "structure": {"cell": {"a": 3.665, "b": 6.223, "c": 10.593}, "sites": [["Ni", "4g", 0, 0.3029, 0], ["Ni", "4i", 0, 0, 0.1504], ["Ni", "8l", 0, 0.2201, 0.3383], ["Zn", "2b", 0, 0.5, 0.5], ["Si", "4j", 0.5, 0, 0.3092]], "relaxed_in": "r²SCAN", "before_relaxation": {"source": "a calculated one from the Alexandria database", "space_group": "Immm", "cell": {"a": 3.701, "b": 6.274, "c": 10.78}, "sites": [["Ni", "4g", 0, 0.3032, 0], ["Ni", "4i", 0, 0, 0.1511], ["Ni", "8l", 0, 0.2197, 0.3383], ["Zn", "2b", 0, 0.5, 0.5], ["Si", "4j", 0.5, 0, 0.3096]]}}, "notes_on_the_results": {"notes": ["The relaxed crystal is itself among the listed phases, one from Alexandria.", "No lower state came from starting with parallel or opposed spins."]}, "run_times": {"relaxation_and_ground_state": ["The learned potential PET-OMat, first guess at the structure, which DFT may not use (11 atoms): 13 s on 4 vCPUs (Intel Xeon).", "r²SCAN single point, 11 runs: from 8 s (11 atoms, 360 k-points, light settings) to 82 s (22 atoms, 150 k-points, spin-polarised, light settings) on 4 vCPUs, summing to 5.7 min.", "r²SCAN single point (22 atoms, 150 k-points, spin-polarised, light settings): 13 s on 16 vCPUs (AMD EPYC).", "r²SCAN relaxation, 2 runs (11 atoms, 5 steps): 24 s (300 k-points) and 45 s (800 k-points) on 4 vCPUs.", "r²SCAN single point with band energies (11 atoms, 432 k-points, bands at 323 k-points): 58 s on 4 vCPUs (Intel Xeon Platinum 8488C).", "Together these used 35 vCPU-minutes."]}}